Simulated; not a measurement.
{"formula": "Sc2Hf3Zn2", "space_group": "R3m", "property": "relaxed structure and formation energy", "method": {"name": "r²SCAN", "program": "dft", "known_error": "On alloys and other crystals with few anions or none in our tests, it missed measured formation enthalpies by 0.05 eV per atom and volumes by 1.5% on average. Its competing phases and elements may have used any of our builds. Put on one zero, their energies agreed within 0.13 meV per atom in nine of ten, but about one magnetic run in fifty ended in another state."}, "notes": ["A learned potential took the relaxation's first steps, and DFT finished it. No distortion of lower symmetry was looked for, except any that an order of spins or orbitals brings, so the crystal may be unstable against one.", "The values with spin–orbit coupling rest on a further run, with no atom moved. All the others leave it out.", "The hull is built from a list of measured and predicted phases of these elements, in the same method. Most of those were relaxed by a learned potential and then loosely by DFT, which in a few left the potential's cell as it was.", "In our tests the cohesive energies of 22 transition metals missed by 0.4 eV per atom on average, and a compound carries its elements' errors in proportion.", "The states at the Fermi level are averaged over about 0.1 eV.", "A label such as Sc1 counts that element's sites, in the structure's order.", "The formation energy is relative to hcp Sc (ferromagnetic in r²SCAN, unlike the real metal; the moments lower that metal by about 40 meV per Sc atom), hcp Hf and hcp Zn.", "Our list of phases has no other structure of this formula, so none was compared."], "values": {"formation_energy_eV_per_atom": -0.141, "energy_above_hull_meV_per_atom": 92, "cohesive_energy_eV_per_atom": 4.44, "band_gap_eV": 0.0, "states_at_fermi_level_per_eV_per_atom": 0.49, "unenhanced_sommerfeld_coefficient_mJ_per_K2_per_mol_of_atoms": 1.16, "density_g_per_cm3": 8.85, "volume_Å3_per_atom": 20.27, "magnetic_order": "none", "formation_energy_with_spin_orbit_eV_per_atom": -0.14, "band_gap_with_spin_orbit_eV": 0.0, "states_at_fermi_level_with_spin_orbit_per_eV_per_atom": 0.48, "dimensions_of_bonding": 3, "is_polar": true, "nearest_neighbours_Å": {"Hf–Zn": 2.76, "Hf–Hf": 2.78, "Sc–Zn": 2.83}, "neighbours": {"Sc1": "6 Zn (3 at 2.89 and 3 at 2.91 Å), 5 Hf (1 at 3.40, 3 at 3.41 and 1 at 3.51 Å) and 3 Sc at 3.44 Å", "Sc2": "4 Zn (1 at 2.83 and 3 at 3.01 Å), 7 Hf (1 at 3.06, 3 at 3.15 and 3 at 3.23 Å) and 3 Sc at 3.44 Å", "Hf1": "1 Zn at 2.76 Å, 6 Hf (3 at 2.78 and 3 at 3.20 Å) and 4 Sc (3 at 3.15 and 1 at 3.51 Å)", "Hf2": "4 Zn (1 at 2.84 and 3 at 3.02 Å), 4 Sc (1 at 3.06 and 3 at 3.41 Å) and 6 Hf (3 at 3.12 and 3 at 3.20 Å)", "Hf3": "6 Hf (3 at 2.78 and 3 at 3.12 Å), 1 Zn at 2.80 Å and 4 Sc (3 at 3.23 and 1 at 3.40 Å)", "Zn1": "4 Hf (1 at 2.76 and 3 at 3.02 Å), 4 Sc (1 at 2.83 and 3 at 2.89 Å) and 3 Zn at 3.24 Å", "Zn2": "2 Hf at 2.80 and 2.84 Å, 6 Sc (3 at 2.91 and 3 at 3.01 Å) and 3 Zn at 3.24 Å"}, "lowest_mixture_of_other_formulas": [{"formula": "ScZn", "space_group": "Pm-3m", "share_of_atoms": 0.571, "formation_energy_eV_per_atom": -0.407, "structure_is_from": "the Materials Project"}, {"formula": "Hf", "share_of_atoms": 0.429}], "energy_above_that_mixture_meV_per_atom": 92}, "structure": {"cell": {"a": 4.814, "c": 21.206}, "sites": [["Sc", "3a", 0, 0, 0], ["Sc", "3a", 0, 0, 0.4293], ["Hf", "3a", 0, 0, 0.1657], ["Hf", "3a", 0, 0, 0.5737], ["Hf", "3a", 0, 0, 0.8399], ["Zn", "3a", 0, 0, 0.2961], ["Zn", "3a", 0, 0, 0.7077]], "relaxed_in": "r²SCAN", "before_relaxation": {"source": "a calculated one from the Open Quantum Materials Database", "space_group": "R3m", "cell": {"a": 4.824, "c": 21.213}, "sites": [["Sc", "3a", 0, 0, 0], ["Sc", "3a", 0, 0, 0.4298], ["Hf", "3a", 0, 0, 0.165], ["Hf", "3a", 0, 0, 0.5737], ["Hf", "3a", 0, 0, 0.8408], ["Zn", "3a", 0, 0, 0.2964], ["Zn", "3a", 0, 0, 0.7079]]}}, "notes_on_the_results": {"notes": ["No lower state came from starting with parallel or opposed spins."]}, "run_times": {"relaxation_and_ground_state": ["The learned potential PET-MAD, first guess at the structure, which DFT may not use (7 atoms): 9 s on 4 vCPUs (AMD EPYC).", "r²SCAN single point, 7 runs: from 15 s (7 atoms, 256 k-points, light settings) to 67 s (14 atoms, 128 k-points, spin-polarised, light settings) on 4 vCPUs (Intel Xeon), summing to 3.9 min.", "r²SCAN single point, 2 runs (14 atoms, 128 k-points, spin-polarised, light settings): 17 to 25 s each on 16 vCPUs (AMD EPYC).", "r²SCAN relaxation (7 atoms, 320 k-points, 6 steps): 45 s on 4 vCPUs (Intel Xeon).", "r²SCAN single point with band energies (7 atoms, 320 k-points, bands at 168 k-points): 40 s on 4 vCPUs (Intel Xeon).", "r²SCAN single point with density of states (7 atoms, 196 k-points, 1,568-point k-mesh for the density of states): 45 s on 4 vCPUs (Intel Xeon).", "r²SCAN+SOC single point with density of states (7 atoms, 196 k-points, 1,568-point k-mesh for the density of states): 34 s on 16 vCPUs (Intel Xeon).", "Together these used 45 vCPU-minutes."]}}